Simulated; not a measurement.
{"formula": "Nb8Mn", "space_group": "I4/mmm", "property": "vacancy", "of": {"defect": "Mn vacancy", "charge": 0}, "method": {"name": "r²SCAN supercell, relaxed in a fixed cell", "program": "dft", "known_error": "In 25 pure metals the vacancy's energy was 0.3 eV from the measured one on average and up to 1.1 eV off; no alloy or metallic compound was checked, and of magnetic compounds only two oxides, whose O vacancies were 0.3 and 0.9 eV too high."}, "notes": ["It is in a ferromagnetic supercell of 54 atoms that repeats every 9.8 Å.", "In the compound the chemical potential of Mn is at most its element's, and wherever it is lower, the vacancy costs less by as much.", "The remaining notes are on the crystal's structure and ground state.", "r²SCAN can give a metal moments that are too large, or that the real one lacks, and can choose the wrong order."], "values": {"formation_energy_with_its_atom_put_in_its_element_eV": 2.07, "the_same_with_no_atom_moved_eV": 2.61, "element_as": "antiferromagnetic δ-Mn (space group Im-3m, lower in r²SCAN than its usual form)", "change_of_net_moment_muB": -1.0}, "structure": {"cell": {"a": 9.755, "c": 3.317}, "sites": [["Nb", "8h", 0.3352, 0.3352, 0], ["Nb", "8i", 0.3293, 0, 0], ["Mn", "2a", 0, 0, 0]], "relaxed_in": "r²SCAN", "starting_structure": "a calculated one from the Alexandria database"}, "ground_state": {"method": "r²SCAN", "program": "dft", "energy_above_hull_meV_per_atom": 26, "magnetic_order": "ferromagnetic"}, "notes_on_the_results": {"notes": ["Relaxing moves the nearest atoms: 12 Nb by between 0.12 Å inwards and 0.08 Å outwards; 2 Mn by 0.19 Å outwards.", "A learned potential (PET-OMat) gave DFT its first guess, and found no other low minimum by pushing the atoms around this vacancy."]}, "run_times": {"this_property": ["The learned potential PET-OMat, relaxations of a supercell with a vacancy (53 atoms, 1 defect position): 25 s on 16 vCPUs (Intel Xeon).", "r²SCAN relaxation in a fixed cell, 2 runs (3×3×3 k-mesh, spin-polarised): 29 s (54 atoms, 4 steps) and 35 s (53 atoms, 6 steps) on 16 vCPUs (AMD EPYC).", "r²SCAN single point, 3 runs (spin-polarised): from 19 s (53 atoms, 3×3×3 k-mesh) to 5.1 min (53 atoms, 150 k-points) on 16 vCPUs, summing to 7.5 min.", "r²SCAN single point (9 atoms, 162 k-points, spin-polarised): 26 s on 4 vCPUs (Intel Xeon).", "Together these used 2.4 vCPU-hours.", "Its runs, timed or not, include those on the perfect crystal, but not any shared ones behind its element's energy."]}}